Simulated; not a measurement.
{"formula": "PrLuO3", "space_group": "Pnma", "property": "elastic stiffness", "method": {"name": "r²SCAN, from the stresses under strains of about 1% with the atoms relaxed, at 0 K", "program": "our DFT code", "known_error": "In our tests of r²SCAN on semiconductors and insulators without moments, the bulk modulus was typically 6% from the measured one (167 crystals), and the shear modulus 4%, mostly too high (57)."}, "notes": ["The constants are the independent ones, in Voigt's notation, with x along a and y in the plane of a and b.", "The first three moduli are a polycrystal's, as Hill's means of Reuss's and Voigt's bounds, and they give the sound speeds and the Debye temperature. The hydrostatic bulk modulus is a single crystal's, in the limit of zero pressure. The minimum conductivity is Cahill's estimate of what vibrations alone would carry in the same solid fully disordered, at high temperature, and isn't the crystal's.", "An elastically stable crystal can still have unstable vibrations.", "With 4f held in the core, any softening from those electrons' order or their response to a strain is left out. In our tests on 19 such crystals of trivalent lanthanides, eight of them elements, the bulk modulus was typically 4% from the measured one.", "The remaining notes are on the crystal's structure and ground state.", "Pr is calculated as trivalent, with its 4f electrons held in the core, so their moment and levels are left out. Its PAW file is pslibrary's, regenerated with an added f projector that was set by agreement with VASP.", "Pr's filled 4f level can really lie above the anions' bands, and narrow the gap greatly.", "The gap in r²SCAN is usually too narrow, unless a real 4f level lies inside it."], "structure": {"cell": {"a": 6.007, "b": 8.342, "c": 5.759}, "sites": [["Pr", "4c", 0.0555, 0.25, 0.482], ["Lu", "4a", 0, 0, 0], ["O", "4c", 0.4463, 0.25, 0.6249], ["O", "8d", 0.1967, 0.5664, 0.6943]], "relaxed_in": "r²SCAN", "starting_structure": "a calculated one from the Materials Project"}, "values": {"bulk_modulus_GPa": 158, "shear_modulus_GPa": 75.9, "young_modulus_GPa": 196, "poisson_ratio": 0.29, "elastically_stable": true, "elastic_constants_GPa": {"C11": 289, "C12": 109, "C13": 121, "C22": 216, "C23": 104, "C33": 264, "C44": 72.8, "C55": 77.1, "C66": 86.6}, "density_g_per_cm3": 8.37, "hydrostatic_bulk_modulus_GPa": 156, "bulk_modulus_bounds_GPa": [156, 160], "shear_modulus_bounds_GPa": [75.5, 76.4], "universal_anisotropy_index": 0.08, "bulk_over_shear_modulus": 2.08, "young_moduli_along_x_y_z_GPa": [212, 159, 194], "linear_compressibilities_along_x_y_z_per_TPa": [1.55, 2.92, 1.92], "longitudinal_sound_speed_km_per_s": 5.56, "transverse_sound_speed_km_per_s": 3.01, "mean_sound_speed_km_per_s": 3.36, "debye_temperature_K": 411, "minimum_lattice_thermal_conductivity_W_per_m_K": 1.1}, "ground_state": {"method": "r²SCAN", "program": "our DFT code", "energy_above_hull_meV_per_atom": 0, "magnetic_order_without_4f_moments": "none"}, "run_times": {"this_property": ["Our DFT code, r²SCAN relaxation in a fixed cell for the elastic constants, 7 runs (20 atoms, 72 k-points): from 12 s (3 steps) to 24 s (5 steps) on 16 vCPUs (AMD EPYC), summing to 2.1 min."]}}